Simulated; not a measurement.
{"formula": "Ni3AuAl2", "space_group": "P4/mmm", "property": "relaxed structure and formation energy", "method": {"name": "r²SCAN", "program": "dft", "known_error": "On alloys and other crystals with few anions or none in our tests, it missed measured formation enthalpies by 0.05 eV per atom and volumes by 1.5% on average. Its competing phases and elements may have used any of our builds. Put on one zero, their energies agreed within 0.13 meV per atom in nine of ten, but about one magnetic run in fifty ended in another state."}, "notes": ["A learned potential took the relaxation's first steps, and DFT finished it. No distortion of lower symmetry was looked for, except any that an order of spins or orbitals brings, so the crystal may be unstable against one.", "The values with spin–orbit coupling rest on a further run, with no atom moved. All the others leave it out.", "The hull is built from a list of measured and predicted phases of these elements, in the same method. Most of those were relaxed by a learned potential and then loosely by DFT, which in a few left the potential's cell as it was.", "In our tests the cohesive energies of 22 transition metals missed by 0.4 eV per atom on average, and a compound carries its elements' errors in proportion.", "The states at the Fermi level are averaged over about 0.1 eV.", "A label such as Ni1 counts that element's sites, in the structure's order.", "The formation energy is relative to ferromagnetic fcc Ni, fcc Au and fcc Al.", "Our list of phases has no other structure of this formula, so none was compared."], "values": {"formation_energy_eV_per_atom": -0.44, "energy_above_hull_meV_per_atom": 45, "cohesive_energy_eV_per_atom": 4.53, "band_gap_eV": 0.0, "states_at_fermi_level_per_eV_per_atom": 0.48, "unenhanced_sommerfeld_coefficient_mJ_per_K2_per_mol_of_atoms": 1.13, "density_g_per_cm3": 9.5, "volume_Å3_per_atom": 12.44, "magnetic_order": "none", "formation_energy_with_spin_orbit_eV_per_atom": -0.445, "band_gap_with_spin_orbit_eV": 0.0, "states_at_fermi_level_with_spin_orbit_per_eV_per_atom": 0.48, "dimensions_of_bonding": 3, "is_polar": false, "nearest_neighbours_Å": {"Ni–Al": 2.42, "Ni–Au": 2.68}, "neighbours": {"Ni1": "8 Al at 2.49 Å and 6 Ni (2 at 2.75 and 4 at 2.88 Å)", "Ni2": "4 Al at 2.42 Å, 4 Au at 2.68 Å and 5 Ni (1 at 2.75 and 4 at 2.88 Å)", "Au": "8 Ni at 2.68 Å and 4 Au at 2.88 Å", "Al": "8 Ni (4 at 2.42 and 4 at 2.49 Å) and 5 Al (1 at 2.87 and 4 at 2.88 Å)"}, "shortest_distances_of_other_pairs_Å": {"Au–Al": 3.06}, "lowest_mixture_of_other_formulas": [{"formula": "Ni5Al3", "space_group": "Cmmm", "share_of_atoms": 0.667, "formation_energy_eV_per_atom": -0.559, "structure_is_from": "the Materials Project"}, {"formula": "NiAl", "space_group": "Pm-3m", "share_of_atoms": 0.167, "formation_energy_eV_per_atom": -0.676, "structure_is_from": "the Materials Project"}, {"formula": "Au", "share_of_atoms": 0.167}], "energy_above_that_mixture_meV_per_atom": 45}, "structure": {"cell": {"a": 2.881, "c": 8.992}, "sites": [["Ni", "1a", 0, 0, 0], ["Ni", "2g", 0, 0, 0.3059], ["Au", "1d", 0.5, 0.5, 0.5], ["Al", "2h", 0.5, 0.5, 0.1597]], "relaxed_in": "r²SCAN", "before_relaxation": {"source": "a calculated one from the Alexandria database", "space_group": "P4/mmm", "cell": {"a": 2.915, "c": 9.084}, "sites": [["Ni", "1a", 0, 0, 0], ["Ni", "2g", 0, 0, 0.3047], ["Au", "1d", 0.5, 0.5, 0.5], ["Al", "2h", 0.5, 0.5, 0.1597]]}}, "notes_on_the_results": {"notes": ["No lower state came from starting with parallel or opposed spins."]}, "run_times": {"relaxation_and_ground_state": ["The learned potential PET-OMat, first guess at the structure, which DFT may not use (6 atoms): 9 s on 4 vCPUs (AMD EPYC).", "r²SCAN single point, 15 runs: from 5 s (6 atoms, 484 k-points, light settings) to 25 s (12 atoms, 256 k-points, spin-polarised, light settings) on 4 vCPUs (AMD EPYC), summing to 2.8 min.", "r²SCAN relaxation (6 atoms, 486 k-points, 6 steps): 13 s on 4 vCPUs (AMD EPYC).", "r²SCAN relaxation (6 atoms, 1,152 k-points, 5 steps): 9 s on 16 vCPUs (AMD EPYC).", "r²SCAN single point with band energies (6 atoms, 588 k-points, bands at 256 k-points): 11 s on 4 vCPUs (AMD EPYC).", "r²SCAN single point with density of states (6 atoms, 288 k-points, 2,304-point k-mesh for the density of states): 14 s on 4 vCPUs (AMD EPYC).", "r²SCAN+SOC single point with density of states (6 atoms, 288 k-points, 2,304-point k-mesh for the density of states): 10 s on 16 vCPUs (AMD EPYC).", "Together these used 19 vCPU-minutes."]}}